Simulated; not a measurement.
{"formula": "TaV2O6", "space_group": "Amm2", "property": "orbital make-up of the electronic states", "method": {"name": "r²SCAN+U (U = 1 eV on V), with Löwdin's projections of the states", "program": "our DFT code", "known_error": "In our tests on eleven compounds of Cr to Ni, VASP's U, which acts on other orbitals than our DFT code's, gave the d states 1 to 9 points more of the valence edge, in one made the lowest empty state another band's, and moved the d states' centre up by up to 0.4 eV and the anion's p down by up to 0.6 in the five where those were compared, while another choice of orbitals often changes a share by 10 to 60% of itself."}, "notes": ["Our DFT code projects the states on free atoms' orbitals, made orthogonal by Löwdin's method, and our own script averages over energy, so counts and shares are approximate.", "A shell's centre is the mean energy of the middle 80% of its filled states, over all its element's atoms, and its marks are the means around their 10% and 90% points. Its count includes its share of the bonds, so a formally empty shell has one too.", "What a shell has below the lowest energy that is counted, as in the 2s bands of N, O and F, is left out, so its count can be short.", "Energies are from the valence-band top, and states are counted down to −12 eV. A shell may have gaps between its marks, so its centre is a mean and needn't be a level. Weight in a distant band can pull a mark far out, and the centre too.", "The U lowers the filled states of the shell that it acts on and raises the empty ones, so these figures depend on its size.", "The shares of the highest filled and the lowest empty state are means over any states that are degenerate with them. Those within 0.3 eV can differ, since a flatter band nearby can outweigh that state.", "The rest of the states lies in shells that aren't named, such as most elements' outer s, or in no orbital, as between the atoms. Most metals' empty p shells aren't projected on, so their neighbours' counts and shares take in part of that weight.", "These states are calculated without spin–orbit coupling, which would split Ta 5d.", "The remaining notes are on the crystal's structure and ground state.", "In our tests on oxides, the gap in r²SCAN with a U missed measured ones by 0.5 eV on average, and was about as often too wide as too narrow.", "r²SCAN+U can choose the wrong magnetic order, or give one to a crystal that really has none.", "With a U, an order of the d orbitals can distort a crystal far more than it really does."], "caution": "The crystal's structure or ground state is in some doubt; see the notes after the results.", "values": {"filled_shells": {"Ta 5d": {"electrons_per_atom": 2.3, "centre_eV": -5.8, "lower_mark_eV": -7.1, "upper_mark_eV": -3.4}, "V 3d": {"electrons_per_atom": 3.0, "centre_eV": -3.3, "lower_mark_eV": -6.6, "upper_mark_eV": -0.4}, "O 2p": {"electrons_per_atom": 4.9, "centre_eV": -4.53, "lower_mark_eV": -6.7, "upper_mark_eV": -2.6}}, "shares_within_0.3_eV_of_the_valence_band_top_percent": {"V 3d": 76, "O 2p": 19, "Ta 5d": 3, "the rest": 2}, "shares_within_0.3_eV_of_the_conduction_band_bottom_percent": {"V 3d": 77, "O 2p": 16, "Ta 5d": 5, "the rest": 2}, "shares_of_the_highest_filled_state_percent": {"V 3d": 71, "O 2p": 26, "the rest": 3}, "shares_of_the_lowest_empty_state_percent": {"V 3d": 88, "O 2p": 8, "Ta 5d": 3, "the rest": 1}, "other_spins_edge_below_the_valence_band_top_eV": 1.7, "other_spins_edge_above_the_conduction_band_bottom_eV": 0.96, "top_and_bottom_have_opposite_spins": false}, "structure": {"cell": {"a": 9.049, "b": 6.5, "c": 6.526}, "sites": [["Ta", "2a", 0, 0, 0], ["Ta", "2b", 0.5, 0, 0.4671], ["V", "4c", 0.1658, 0, 0.4961], ["V", "4c", 0.3328, 0, 0.9718], ["O", "2a", 0, 0, 0.2915], ["O", "2a", 0, 0, 0.684], ["O", "4c", 0.3346, 0, 0.2878], ["O", "4c", 0.3391, 0, 0.697], ["O", "4e", 0.5, 0.195, 0.9948], ["O", "8f", 0.1686, 0.1967, 0.9867]], "relaxed_in": "r²SCAN+U (U = 1 eV on V)", "starting_structure": "a calculated one from the Alexandria database"}, "ground_state": {"method": "r²SCAN+U", "program": "our DFT code", "energy_above_hull_meV_per_atom": 7, "magnetic_order": "ferromagnetic"}, "notes_on_the_results": {"notes": ["The remaining notes are on the crystal's structure and ground state.", "The crystal's relaxation began in space group P4_2/mnm with 18 atoms in the primitive cell, and didn't keep that symmetry.", "The electrons with a U may settle in several states, and this is the lowest that a search found in this cell."]}, "run_times": {"this_property": ["Our DFT code, r²SCAN+U single point with density of states (18 atoms, 196 k-points, 864-point k-mesh for the density of states, spin-polarised): 85 s on 16 vCPUs (AMD EPYC)."]}}